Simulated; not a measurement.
{"material": "Ru on 3C-SiC(001)", "family": "contacts to silicon carbide", "design": {"semiconductor": "3C-SiC", "face": "(001)", "contact": "Ru"}, "name": "Ru on 3C-SiC(001)", "semiconductor": "3C-SiC", "semiconductor_face": "(001)", "contact": "Ru", "contact_structure": "hcp", "contact_space_group": "P6_3/mmc", "spin": "none, so any magnetic order is left out", "terminating_element": null, "segregated_element": null, "method": "Periodic cells of alternating semiconductor and contact, each with two interfaces and its own orientation of the contact, which takes the strain. The learned potential PET-MAD chose each cell's endings and arrangement. Our DFT code then relaxed all but the semiconductor's middle in r²SCAN (PAW, 480 eV). A barrier joins r²SCAN's Fermi level to the bulk's HSE06 band edges through the electrostatic potential in that middle, with spin–orbit coupling in the valence edge. It and the interface energy are means of the cell's two interfaces. The interface energy is against the bulk semiconductor and the strained contact, whose strain energy is the learned potential's, at the chemical potentials given, which are in the middle of any range that is left free, and against the pure element for any added atoms. That with no reservoir has each cell at the potentials that favour it least, of those that the two crystals allow. A relaxation has settled once its forces are under 0.12 eV/Å and the next step promises under 0.03 eV, or once they are under 0.35 eV/Å and two steps have gained under 0.03 eV.", "check_against_measurements": {"summary": "This method failed its comparison with measurements on such contacts. Against 8 published barriers of cleanly laid or reacted contacts on bare 6H-SiC, it was 0.39 eV off (root mean square), and 0.18 eV too high on average. Seven more, on oxygen-covered 3C-SiC, were 0.71 eV too low. Over all 15, the difference between two contacts was 0.51 eV off, which is worse than the 0.41 eV of predicting none, and had the right sign in only 12 of 23 pairs that differ by 0.2 eV or more. Most compounds, and interface energies, are unchecked. The calculated gaps are 0.11 to 0.14 eV under the measured ones in Hara's thesis (Kyoto University). So these values are this method's, and aren't known to be a real contact's.", "properties": {}}, "notes": ["every interface is clean and at 0 K; the search lets the outer 3 to 4 Å of each crystal mix, which for a reactive metal can take up most or all of the contact, as that may be only 11 Å thick", "the search is short and can miss the lowest arrangement, and the barriers have no image lowering or band bending", "the k-mesh is shifted to leave out the zone's centre, so states at a band's very edge aren't sampled; a negative barrier means that the Fermi level lies in the band, and its size is rough", "VASP supplied the band edges' small steps from the k-mesh to the true extrema, and the spin–orbit shift"], "electron_barrier_eV": 0.59, "hole_barrier_eV": 1.63, "hse06_band_gap_eV": 2.22, "interface_energy_J_per_m2": 2.06, "interface_energy_with_no_reservoir_J_per_m2": 2.36, "values_are": "means over the cells", "cells_without_a_result": 0, "barrier_standard_error_eV": 0.16, "barrier_standard_error_is": "from the 0.27 eV by which such a contact's cells usually scatter", "chemical_potentials_against_the_elements_eV": {"Si": -0.36, "C": -0.36, "Ru": 0.0}, "cells": [{"contact_face": "(10-10)", "contact_strains_percent": [1.8, -3.1], "area_angstrom2": 56.9, "formula": "C54Ru61Si60", "electron_barrier_eV": 0.49, "hole_barrier_eV": 1.73, "interface_energy_J_per_m2": 2.21, "rough_electron_barriers_at_the_semiconductors_upper_and_lower_faces_from_the_field_in_its_middle_eV": [0.38, 0.6], "k_mesh": [4, 4, 1], "largest_force_eV_per_angstrom": 0.104, "relaxation_settled": true, "thickest_mixed_layer_angstrom": 0.0, "contact_atoms": 61, "contact_atoms_over_3.6_angstrom_from_the_semiconductors": 40, "structure_from_the_learned_potential": {"lattice_angstrom": [[3.079, 6.157, 0.0], [-6.157, 6.157, 0.0], [-0.276, -3.277, 35.924]], "species": ["Ru", "Ru", "Ru", "Ru", "Ru", "Ru", "Ru", "Ru", "Ru", "Ru", "Ru", "Ru", "Ru", "Ru", "Ru", "Ru", "Ru", "Ru", "Ru", "Ru", "Si", "Si", "Si", "Si", "Si", "Si", "C", "C", "C", "C", "C", "C", "Si", "Si", "Si", "Si", "Si", "Si", "C", "C", "C", "C", "C", "C", "Si", "Si", "Si", "Si", "Si", "Si", "C", "C", "C", "C", "C", "C", "Si", "Si", "Si", "Si", "Si", "Si", "C", "C", "C", "C", "C", "C", "Si", "Si", "Si", "Si", "Si", "Si", "C", "C", "C", "C", "C", "C", "Si", "Si", "Si", "Si", "Si", "Si", "C", "C", "C", "C", "C", "C", "Si", "Si", "Si", "Si", "Si", "Si", "C", "C", "C", "C", "C", "C", "Si", "Si", "Si", "Si", "Si", "Si", "C", "C", "C", "C", "C", "C", "Si", "Si", "Si", "Si", "Si", "Si", "C", "C", "C", "C", "C", "C", "Si", "Si", "Si", "Si", "Si", "Si", "Ru", "Ru", "Ru", "Ru", "Ru", "Ru", "Ru", "Ru", "Ru", "Ru", "Ru", "Ru", "Ru", "Ru", "Ru", "Ru", "Ru", "Ru", "Ru", "Ru", "Ru", "Ru", "Ru", "Ru", "Ru", "Ru", "Ru", "Ru", "Ru", "Ru", "Ru", "Ru", "Ru", "Ru", "Ru", "Ru", "Ru", "Ru", "Ru", "Ru", "Ru"], "cartesian_positions_angstrom": [[-2.854, 4.974, -15.29], [-0.402, 6.185, -15.259], [-1.003, 1.252, -15.261], [-2.244, 9.899, -15.247], [-4.727, 8.659, -15.252], [-0.037, 8.692, -14.569], [-2.581, 7.415, -14.552], [1.75, 4.966, -14.526], [-0.728, 3.683, -14.49], [-5.012, 6.21, -14.489], [-3.51, 9.268, -12.986], [-1.632, 5.577, -12.983], [0.848, 6.805, -12.949], [-4.083, 4.409, -12.905], [0.245, 1.831, -12.738], [-1.297, 8.096, -12.423], [-1.99, 3.11, -12.2], [0.451, 4.382, -12.178], [-3.609, 6.868, -12.086], [-3.232, 11.63, -12.081], [-1.238, 1.5, -10.487], [-1.656, 10.8, -10.457], [-1.264, 4.646, -10.443], [-4.84, 7.717, -10.314], [-1.798, 7.646, -10.296], [1.606, 4.65, -10.233], [-1.506, 3.085, -9.34], [-1.586, 9.25, -9.302], [-1.537, 6.13, -9.27], [-4.635, 6.136, -9.24], [1.541, 6.212, -9.228], [-4.596, 9.239, -9.213], [-3.069, 3.079, -8.252], [-3.091, 6.131, -8.178], [0.003, 6.19, -8.169], [-0.004, 3.092, -8.168], [-3.075, 9.234, -8.141], [3.079, 6.162, -8.137], [-3.079, 4.595, -7.105], [-0.005, 7.727, -7.101], [-3.068, 7.68, -7.081], [-0.004, 4.638, -7.085], [0.002, 1.555, -7.071], [-3.084, 10.773, -7.058], [-1.544, 4.618, -5.997], [-1.544, 1.552, -5.993], [-1.534, 7.7, -5.991], [-1.534, 10.767, -5.99], [-4.613, 7.698, -5.986], [1.532, 4.622, -5.982], [-1.541, 3.085, -4.9], [-1.539, 6.158, -4.905], [-1.539, 9.234, -4.898], [-4.615, 6.154, -4.903], [1.539, 3.08, -4.898], [1.535, 6.166, -4.902], [3.079, 6.157, -3.81], [0.0, 3.079, -3.81], [0.0, 6.157, -3.81], [0.0, 9.236, -3.81], [-3.079, 6.157, -3.81], [-3.079, 9.236, -3.81], [0.0, 1.539, -2.721], [0.0, 4.618, -2.721], [0.0, 7.696, -2.721], [-3.079, 4.618, -2.721], [-3.079, 7.696, -2.721], [-3.079, 10.775, -2.721], [-1.539, 10.775, -1.633], [-4.618, 7.696, -1.633], [1.539, 4.618, -1.633], [1.539, 7.696, -1.633], [-1.539, 4.618, -1.633], [-1.539, 7.696, -1.633], [-4.618, 6.157, -0.544], [1.539, 3.079, -0.544], [1.539, 6.157, -0.544], [-1.539, 3.079, -0.544], [-1.539, 6.157, -0.544], [-1.539, 9.236, -0.544], [0.0, 9.236, 0.544], [-3.079, 6.157, 0.544], [-3.079, 9.236, 0.544], [3.079, 6.157, 0.544], [0.0, 3.079, 0.544], [0.0, 6.157, 0.544], [-3.079, 4.618, 1.633], [-3.079, 7.696, 1.633], [-3.079, 10.775, 1.633], [0.0, 1.539, 1.633], [0.0, 4.618, 1.633], [0.0, 7.696, 1.633], [1.539, 7.696, 2.721], [-1.539, 4.618, 2.721], [-1.539, 7.696, 2.721], [-1.539, 10.775, 2.721], [-4.618, 7.696, 2.721], [1.539, 4.618, 2.721], [-1.539, 3.079, 3.81], [-1.539, 6.157, 3.81], [-1.539, 9.236, 3.81], [-4.618, 6.157, 3.81], [1.539, 3.079, 3.81], [1.539, 6.157, 3.81], [3.076, 6.149, 4.902], [0.004, 3.078, 4.894], [0.007, 6.155, 4.902], [-0.003, 9.233, 4.898], [-3.081, 6.153, 4.895], [-3.079, 9.239, 4.896], [-3.066, 7.696, 5.976], [-0.009, 1.543, 5.982], [-0.001, 7.699, 5.996], [-3.102, 4.612, 5.996], [0.036, 4.611, 5.999], [-3.092, 10.768, 6.005], [-1.526, 4.619, 7.012], [-4.61, 7.698, 7.037], [1.536, 7.688, 7.085], [-1.541, 7.711, 7.088], [-1.575, 10.75, 7.108], [1.562, 4.61, 7.155], [-1.517, 6.157, 8.112], [-4.681, 6.164, 8.107], [-1.546, 3.092, 8.133], [-4.553, 9.188, 8.197], [1.552, 6.169, 8.234], [-1.583, 9.228, 8.242], [-3.165, 6.276, 9.106], [0.055, 2.762, 9.176], [-0.048, 9.115, 9.293], [0.056, 6.37, 9.352], [0.011, 0.285, 9.348], [-3.067, 8.992, 9.477], [-1.527, 4.659, 9.755], [1.805, 4.124, 11.2], [-5.026, 5.384, 11.217], [-0.032, 7.826, 11.217], [-2.54, 6.711, 11.237], [-0.667, 2.859, 11.39], [-2.823, 4.172, 12.013], [-0.393, 5.372, 12.018], [-2.19, 9.105, 12.038], [2.082, 6.58, 12.063], [-4.679, 7.84, 12.07], [-3.144, 10.913, 13.582], [-3.748, 5.985, 13.591], [0.562, 3.554, 13.602], [-1.265, 7.234, 13.615], [-1.952, 2.293, 13.628], [-1.601, 4.765, 14.337], [-3.442, 8.449, 14.34], [0.242, 1.075, 14.34], [-1.004, 9.688, 14.376], [0.882, 6.005, 14.382], [-0.67, 2.924, 15.935], [-2.525, 6.607, 15.935], [1.797, 4.146, 15.939], [-0.064, 7.844, 15.954], [-4.993, 5.386, 15.93], [-4.675, 7.844, 16.72], [-0.363, 5.377, 16.722], [-2.215, 9.074, 16.719], [2.096, 6.617, 16.72], [-2.834, 4.154, 16.721], [0.566, 3.532, 18.305], [-1.288, 7.225, 18.295], [-3.138, 10.923, 18.289], [-1.908, 2.308, 18.295], [-3.758, 5.998, 18.31], [-3.431, 8.46, 19.082], [0.876, 5.997, 19.052], [-0.995, 9.693, 19.068], [0.241, 1.068, 19.085], [-1.596, 4.768, 19.082]]}, "structure_relaxed_in_r2scan": {"lattice_angstrom": [[3.079, 6.157, 0.0], [-6.157, 6.157, 0.0], [-0.219, -3.316, 35.902]], "species": ["Ru", "Ru", "Ru", "Ru", "Ru", "Ru", "Ru", "Ru", "Ru", "Ru", "Ru", "Ru", "Ru", "Ru", "Ru", "Ru", "Ru", "Ru", "Ru", "Ru", "Si", "Si", "Si", "Si", "Si", "Si", "C", "C", "C", "C", "C", "C", "Si", "Si", "Si", "Si", "Si", "Si", "C", "C", "C", "C", "C", "C", "Si", "Si", "Si", "Si", "Si", "Si", "C", "C", "C", "C", "C", "C", "Si", "Si", "Si", "Si", "Si", "Si", "C", "C", "C", "C", "C", "C", "Si", "Si", "Si", "Si", "Si", "Si", "C", "C", "C", "C", "C", "C", "Si", "Si", "Si", "Si", "Si", "Si", "C", "C", "C", "C", "C", "C", "Si", "Si", "Si", "Si", "Si", "Si", "C", "C", "C", "C", "C", "C", "Si", "Si", "Si", "Si", "Si", "Si", "C", "C", "C", "C", "C", "C", "Si", "Si", "Si", "Si", "Si", "Si", "C", "C", "C", "C", "C", "C", "Si", "Si", "Si", "Si", "Si", "Si", "Ru", "Ru", "Ru", "Ru", "Ru", "Ru", "Ru", "Ru", "Ru", "Ru", "Ru", "Ru", "Ru", "Ru", "Ru", "Ru", "Ru", "Ru", "Ru", "Ru", "Ru", "Ru", "Ru", "Ru", "Ru", "Ru", "Ru", "Ru", "Ru", "Ru", "Ru", "Ru", "Ru", "Ru", "Ru", "Ru", "Ru", "Ru", "Ru", "Ru", "Ru"], "cartesian_positions_angstrom": [[-2.894, 4.936, -15.294], [-0.431, 6.141, -15.275], [-1.032, 1.197, -15.261], [-2.272, 9.87, -15.262], [-4.749, 8.626, -15.256], [-0.061, 8.652, -14.549], [-2.602, 7.371, -14.557], [1.717, 4.923, -14.527], [-0.76, 3.652, -14.496], [-5.033, 6.173, -14.484], [-3.538, 9.23, -12.981], [-1.676, 5.529, -13.0], [0.821, 6.753, -12.957], [-4.106, 4.379, -12.888], [0.197, 1.794, -12.74], [-1.334, 8.045, -12.44], [-2.023, 3.06, -12.196], [0.409, 4.336, -12.188], [-3.664, 6.844, -12.116], [-3.251, 11.586, -12.084], [-1.272, 1.507, -10.462], [-1.685, 10.777, -10.448], [-1.264, 4.617, -10.438], [-4.815, 7.706, -10.315], [-1.722, 7.654, -10.294], [1.592, 4.629, -10.248], [-1.516, 3.079, -9.3], [-1.584, 9.239, -9.276], [-1.537, 6.115, -9.272], [-4.63, 6.124, -9.23], [1.546, 6.194, -9.225], [-4.6, 9.226, -9.203], [-3.078, 3.076, -8.222], [-3.087, 6.124, -8.173], [0.001, 6.181, -8.165], [-0.0, 3.086, -8.158], [-3.076, 9.224, -8.132], [3.078, 6.152, -8.137], [-3.078, 4.595, -7.09], [-0.006, 7.712, -7.088], [-3.068, 7.673, -7.074], [0.0, 4.63, -7.079], [0.006, 1.544, -7.069], [-3.087, 10.768, -7.055], [-1.541, 4.616, -5.994], [-1.542, 1.545, -5.993], [-1.537, 7.695, -5.988], [-1.537, 10.767, -5.989], [-4.612, 7.693, -5.984], [1.534, 4.62, -5.98], [-1.539, 3.079, -4.899], [-1.538, 6.154, -4.9], [-1.539, 9.232, -4.896], [-4.615, 6.151, -4.898], [1.54, 3.077, -4.896], [1.536, 6.162, -4.898], [3.079, 6.157, -3.81], [0.0, 3.079, -3.81], [0.0, 6.157, -3.81], [0.0, 9.236, -3.81], [-3.079, 6.157, -3.81], [-3.079, 9.236, -3.81], [0.0, 1.539, -2.721], [0.0, 4.618, -2.721], [0.0, 7.696, -2.721], [-3.079, 4.618, -2.721], [-3.079, 7.696, -2.721], [-3.079, 10.775, -2.721], [-1.539, 10.775, -1.633], [-4.618, 7.696, -1.633], [1.539, 4.618, -1.633], [1.539, 7.696, -1.633], [-1.539, 4.618, -1.633], [-1.539, 7.696, -1.633], [-4.618, 6.157, -0.544], [1.539, 3.079, -0.544], [1.539, 6.157, -0.544], [-1.539, 3.079, -0.544], [-1.539, 6.157, -0.544], [-1.539, 9.236, -0.544], [0.0, 9.236, 0.544], [-3.079, 6.157, 0.544], [-3.079, 9.236, 0.544], [3.079, 6.157, 0.544], [0.0, 3.079, 0.544], [0.0, 6.157, 0.544], [-3.079, 4.618, 1.633], [-3.079, 7.696, 1.633], [-3.079, 10.775, 1.633], [0.0, 1.539, 1.633], [0.0, 4.618, 1.633], [0.0, 7.696, 1.633], [1.539, 7.696, 2.721], [-1.539, 4.618, 2.721], [-1.539, 7.696, 2.721], [-1.539, 10.775, 2.721], [-4.618, 7.696, 2.721], [1.539, 4.618, 2.721], [-1.539, 3.079, 3.81], [-1.539, 6.157, 3.81], [-1.539, 9.236, 3.81], [-4.618, 6.157, 3.81], [1.539, 3.079, 3.81], [1.539, 6.157, 3.81], [3.077, 6.148, 4.899], [0.004, 3.078, 4.894], [0.006, 6.156, 4.901], [-0.005, 9.231, 4.9], [-3.082, 6.152, 4.894], [-3.08, 9.237, 4.897], [-3.064, 7.692, 5.973], [-0.009, 1.542, 5.974], [0.0, 7.696, 5.995], [-3.104, 4.616, 5.992], [0.034, 4.613, 5.994], [-3.081, 10.771, 5.994], [-1.534, 4.613, 7.001], [-4.613, 7.693, 7.024], [1.54, 7.677, 7.08], [-1.54, 7.704, 7.087], [-1.572, 10.756, 7.11], [1.571, 4.612, 7.128], [-1.518, 6.152, 8.098], [-4.694, 6.18, 8.116], [-1.547, 3.075, 8.1], [-4.532, 9.189, 8.157], [1.561, 6.164, 8.225], [-1.563, 9.223, 8.222], [-3.166, 6.259, 9.116], [0.076, 2.906, 9.136], [-0.034, 9.074, 9.304], [0.042, 6.333, 9.338], [-0.014, 0.194, 9.389], [-3.035, 9.012, 9.453], [-1.54, 4.625, 9.7], [1.834, 4.045, 11.186], [-4.975, 5.317, 11.194], [-0.013, 7.746, 11.216], [-2.505, 6.652, 11.249], [-0.62, 2.717, 11.308], [-2.776, 4.096, 11.994], [-0.356, 5.266, 11.985], [-2.163, 9.023, 12.023], [2.119, 6.497, 12.043], [-4.639, 7.758, 12.084], [-3.105, 10.836, 13.539], [-3.699, 5.89, 13.569], [0.582, 3.478, 13.567], [-1.236, 7.135, 13.566], [-1.897, 2.229, 13.583], [-1.566, 4.685, 14.326], [-3.417, 8.372, 14.319], [0.291, 0.987, 14.318], [-0.98, 9.592, 14.335], [0.924, 5.938, 14.338], [-0.643, 2.842, 15.908], [-2.493, 6.527, 15.91], [1.826, 4.071, 15.908], [-0.03, 7.764, 15.923], [-4.954, 5.301, 15.914], [-4.648, 7.766, 16.701], [-0.332, 5.297, 16.708], [-2.184, 8.992, 16.701], [2.13, 6.536, 16.7], [-2.799, 4.072, 16.706], [0.593, 3.454, 18.268], [-1.252, 7.148, 18.258], [-3.108, 10.842, 18.255], [-1.877, 2.228, 18.256], [-3.72, 5.926, 18.264], [-3.401, 8.386, 19.05], [0.907, 5.912, 19.035], [-0.957, 9.624, 19.037], [0.274, 0.985, 19.049], [-1.564, 4.691, 19.051]]}}, {"contact_face": "(10-10)", "contact_strains_percent": [0.6, -4.7], "area_angstrom2": 66.3, "formula": "C63Ru72Si70", "electron_barrier_eV": 0.67, "hole_barrier_eV": 1.55, "interface_energy_J_per_m2": 2.2, "rough_electron_barriers_at_the_semiconductors_upper_and_lower_faces_from_the_field_in_its_middle_eV": [0.56, 0.79], "k_mesh": [4, 4, 1], "largest_force_eV_per_angstrom": 0.153, "relaxation_settled": true, "thickest_mixed_layer_angstrom": 0.0, "contact_atoms": 72, "contact_atoms_over_3.6_angstrom_from_the_semiconductors": 48, "structure_from_the_learned_potential": {"lattice_angstrom": [[3.079, 6.157, 0.0], [-9.236, 3.079, 0.0], [5.408, 0.77, 35.816]], "species": ["Ru", "Ru", "Ru", "Ru", "Ru", "Ru", "Ru", "Ru", "Ru", "Ru", "Ru", "Ru", "Ru", "Ru", "Ru", "Ru", "Ru", "Ru", "Ru", "Ru", "Ru", "Ru", "Ru", "Ru", "Si", "Si", "Si", "Si", "Si", "Si", "Si", "C", "C", "C", "C", "C", "C", "C", "Si", "Si", "Si", "Si", "Si", "Si", "Si", "C", "C", "C", "C", "C", "C", "C", "Si", "Si", "Si", "Si", "Si", "Si", "Si", "C", "C", "C", "C", "C", "C", "C", "Si", "Si", "Si", "Si", "Si", "Si", "Si", "C", "C", "C", "C", "C", "C", "C", "Si", "Si", "Si", "Si", "Si", "Si", "Si", "C", "C", "C", "C", "C", "C", "C", "Si", "Si", "Si", "Si", "Si", "Si", "Si", "C", "C", "C", "C", "C", "C", "C", "Si", "Si", "Si", "Si", "Si", "Si", "Si", "C", "C", "C", "C", "C", "C", "C", "Si", "Si", "Si", "Si", "Si", "Si", "Si", "C", "C", "C", "C", "C", "C", "C", "Si", "Si", "Si", "Si", "Si", "Si", "Si", "C", "C", "C", "C", "C", "C", "C", "Si", "Si", "Si", "Si", "Si", "Si", "Si", "Ru", "Ru", "Ru", "Ru", "Ru", "Ru", "Ru", "Ru", "Ru", "Ru", "Ru", "Ru", "Ru", "Ru", "Ru", "Ru", "Ru", "Ru", "Ru", "Ru", "Ru", "Ru", "Ru", "Ru", "Ru", "Ru", "Ru", "Ru", "Ru", "Ru", "Ru", "Ru", "Ru", "Ru", "Ru", "Ru", "Ru", "Ru", "Ru", "Ru", "Ru", "Ru", "Ru", "Ru", "Ru", "Ru", "Ru", "Ru"], "cartesian_positions_angstrom": [[-4.627, 7.695, -15.287], [-8.237, 4.102, -15.274], [-4.09, 5.128, -15.273], [-3.572, 2.57, -15.264], [0.48, 3.587, -15.268], [-0.005, 6.157, -15.232], [-6.433, 5.891, -14.548], [-5.896, 3.339, -14.545], [2.264, 5.35, -14.468], [-2.283, 6.958, -14.483], [-1.784, 4.381, -14.396], [-1.302, 1.774, -14.4], [-4.378, 6.394, -13.034], [-7.945, 2.844, -13.028], [-3.881, 3.799, -12.93], [0.795, 2.359, -12.93], [0.271, 4.892, -12.698], [-3.362, 1.26, -12.744], [-6.16, 4.618, -12.182], [-1.546, 3.074, -12.139], [-2.207, 5.585, -12.124], [-6.537, 7.238, -12.128], [-0.886, 0.57, -12.126], [-5.779, 1.994, -12.13], [-4.616, 7.702, -10.536], [-4.582, 4.621, -10.455], [-7.73, 4.626, -10.453], [1.309, 4.635, -10.303], [-4.381, 1.531, -10.304], [-1.91, 1.524, -10.238], [-1.18, 4.638, -10.242], [-4.58, 6.172, -9.348], [-7.735, 3.074, -9.347], [1.489, 3.044, -9.271], [-4.569, 3.123, -9.271], [-1.539, 3.083, -9.213], [1.505, 6.152, -9.19], [-1.505, 6.169, -9.191], [-6.15, 6.152, -8.243], [-6.164, 3.093, -8.243], [-6.154, 9.228, -8.196], [-3.083, 6.172, -8.198], [0.001, 3.043, -8.138], [-3.081, 3.123, -8.139], [-0.0, 6.16, -8.081], [-6.157, 4.622, -7.122], [-6.153, 7.682, -7.113], [-3.082, 7.718, -7.114], [0.003, 1.512, -7.066], [-3.082, 4.652, -7.066], [-0.001, 4.595, -7.047], [-3.079, 1.569, -7.048], [-4.617, 7.698, -6.011], [-7.685, 4.61, -5.999], [-4.629, 4.63, -5.999], [1.553, 4.604, -5.99], [-4.632, 1.558, -5.99], [-1.535, 1.537, -5.974], [-1.545, 4.624, -5.973], [-1.54, 3.08, -4.892], [-1.542, 6.169, -4.898], [-7.691, 6.148, -4.901], [1.542, 6.149, -4.898], [-4.624, 3.091, -4.9], [-4.621, 6.165, -4.906], [-7.694, 3.074, -4.905], [0.0, 0.0, -3.81], [0.0, 3.079, -3.81], [-6.157, 3.079, -3.81], [-6.157, 6.157, -3.81], [0.0, 6.157, -3.81], [-3.079, 3.079, -3.81], [-3.079, 6.157, -3.81], [0.0, 1.539, -2.721], [0.0, 4.618, -2.721], [-6.157, 4.618, -2.721], [-6.157, 7.696, -2.721], [-3.079, 1.539, -2.721], [-3.079, 4.618, -2.721], [-3.079, 7.696, -2.721], [-4.618, 7.696, -1.633], [-7.696, 4.618, -1.633], [-4.618, 1.539, -1.633], [-4.618, 4.618, -1.633], [1.539, 4.618, -1.633], [-1.539, 1.539, -1.633], [-1.539, 4.618, -1.633], [-7.696, 3.079, -0.544], [-7.696, 6.157, -0.544], [-4.618, 3.079, -0.544], [-4.618, 6.157, -0.544], [1.539, 6.157, -0.544], [-1.539, 3.079, -0.544], [-1.539, 6.157, -0.544], [-3.079, 6.157, 0.544], [-6.157, 3.079, 0.544], [0.0, 6.157, 0.544], [-3.079, 3.079, 0.544], [-6.157, 6.157, 0.544], [0.0, 0.0, 0.544], [0.0, 3.079, 0.544], [-3.079, 7.696, 1.633], [-6.157, 4.618, 1.633], [-3.079, 1.539, 1.633], [-3.079, 4.618, 1.633], [-6.157, 7.696, 1.633], [0.0, 1.539, 1.633], [0.0, 4.618, 1.633], [-1.539, 4.618, 2.721], [-4.618, 1.539, 2.721], [1.539, 4.618, 2.721], [-1.539, 1.539, 2.721], [-4.618, 4.618, 2.721], [-4.618, 7.696, 2.721], [-7.696, 4.618, 2.721], [-1.539, 6.157, 3.81], [-4.618, 3.079, 3.81], [1.539, 6.157, 3.81], [-1.539, 3.079, 3.81], [-4.618, 6.157, 3.81], [-7.696, 3.079, 3.81], [1.539, 3.079, 3.81], [0.008, 3.083, 4.906], [0.016, 6.158, 4.898], [-6.173, 6.153, 4.898], [-0.008, -0.007, 4.906], [-3.066, 3.083, 4.894], [-3.078, 6.155, 4.892], [-6.169, 3.07, 4.894], [-3.052, 1.545, 5.98], [-6.183, 4.608, 5.98], [-3.054, 4.624, 5.991], [-3.102, 7.686, 5.991], [0.0, 1.538, 5.993], [-6.196, 7.682, 6.004], [0.039, 4.628, 6.004], [-4.632, 4.604, 7.021], [-4.603, 1.547, 7.021], [-1.483, 4.65, 7.077], [-4.673, 7.658, 7.076], [-1.517, 1.559, 7.103], [-7.718, 4.591, 7.102], [1.54, 4.615, 7.178], [-4.618, 3.075, 8.096], [-4.664, 6.096, 8.142], [-1.494, 6.211, 8.143], [-7.749, 3.016, 8.158], [-1.486, 3.133, 8.159], [1.556, 6.199, 8.262], [-7.715, 6.106, 8.262], [-3.079, 6.156, 9.139], [-3.084, 3.3, 9.141], [-6.15, 2.854, 9.14], [-0.035, 6.512, 9.326], [-6.123, 5.793, 9.321], [-0.051, 2.959, 9.453], [-9.183, 3.19, 9.452], [-2.449, 2.179, 11.024], [-2.868, 4.808, 11.034], [-6.773, 3.966, 11.028], [-3.277, 7.497, 11.038], [-7.411, 6.475, 11.158], [1.271, 5.824, 11.158], [0.008, 1.534, 11.486], [-5.57, 8.257, 11.858], [-0.568, 4.049, 11.851], [-5.077, 5.686, 11.905], [-1.063, 6.618, 11.901], [-4.609, 3.074, 11.949], [-7.207, 5.137, 13.402], [-2.009, 1.017, 13.397], [1.549, 4.615, 13.437], [-3.069, 6.157, 13.459], [-2.552, 3.578, 13.468], [-6.664, 2.577, 13.473], [-8.966, 3.332, 14.223], [-0.251, 2.819, 14.221], [-4.341, 1.786, 14.224], [-4.874, 4.368, 14.224], [-5.379, 6.925, 14.227], [-0.758, 5.384, 14.222], [-2.298, 2.297, 15.794], [-2.814, 4.871, 15.785], [-6.915, 3.857, 15.797], [-3.322, 7.443, 15.79], [-7.426, 6.408, 15.792], [1.292, 5.9, 15.787], [-0.5, 4.089, 16.582], [-1.016, 6.661, 16.607], [-5.118, 5.649, 16.62], [-4.606, 3.079, 16.604], [-5.635, 8.217, 16.593], [0.012, 1.534, 16.614], [-2.554, 3.597, 18.157], [-3.072, 6.167, 18.181], [-7.165, 5.123, 18.182], [-6.662, 2.57, 18.171], [1.557, 4.607, 18.156], [-2.039, 1.02, 18.164], [-0.755, 5.384, 18.968], [-4.354, 1.801, 18.974], [-5.377, 6.927, 18.982], [-4.866, 4.36, 18.992], [-8.961, 3.33, 18.992], [-0.238, 2.816, 18.974]]}, "structure_relaxed_in_r2scan": {"lattice_angstrom": [[3.079, 6.157, 0.0], [-9.236, 3.079, 0.0], [5.401, 0.763, 35.818]], "species": ["Ru", "Ru", "Ru", "Ru", "Ru", "Ru", "Ru", "Ru", "Ru", "Ru", "Ru", "Ru", "Ru", "Ru", "Ru", "Ru", "Ru", "Ru", "Ru", "Ru", "Ru", "Ru", "Ru", "Ru", "Si", "Si", "Si", "Si", "Si", "Si", "Si", "C", "C", "C", "C", "C", "C", "C", "Si", "Si", "Si", "Si", "Si", "Si", "Si", "C", "C", "C", "C", "C", "C", "C", "Si", "Si", "Si", "Si", "Si", "Si", "Si", "C", "C", "C", "C", "C", "C", "C", "Si", "Si", "Si", "Si", "Si", "Si", "Si", "C", "C", "C", "C", "C", "C", "C", "Si", "Si", "Si", "Si", "Si", "Si", "Si", "C", "C", "C", "C", "C", "C", "C", "Si", "Si", "Si", "Si", "Si", "Si", "Si", "C", "C", "C", "C", "C", "C", "C", "Si", "Si", "Si", "Si", "Si", "Si", "Si", "C", "C", "C", "C", "C", "C", "C", "Si", "Si", "Si", "Si", "Si", "Si", "Si", "C", "C", "C", "C", "C", "C", "C", "Si", "Si", "Si", "Si", "Si", "Si", "Si", "C", "C", "C", "C", "C", "C", "C", "Si", "Si", "Si", "Si", "Si", "Si", "Si", "Ru", "Ru", "Ru", "Ru", "Ru", "Ru", "Ru", "Ru", "Ru", "Ru", "Ru", "Ru", "Ru", "Ru", "Ru", "Ru", "Ru", "Ru", "Ru", "Ru", "Ru", "Ru", "Ru", "Ru", "Ru", "Ru", "Ru", "Ru", "Ru", "Ru", "Ru", "Ru", "Ru", "Ru", "Ru", "Ru", "Ru", "Ru", "Ru", "Ru", "Ru", "Ru", "Ru", "Ru", "Ru", "Ru", "Ru", "Ru"], "cartesian_positions_angstrom": [[-4.618, 7.692, -15.247], [-8.225, 4.092, -15.254], [-4.091, 5.141, -15.255], [-3.56, 2.571, -15.233], [0.477, 3.588, -15.22], [0.001, 6.156, -15.215], [-6.428, 5.895, -14.502], [-5.884, 3.337, -14.499], [2.276, 5.356, -14.46], [-2.273, 6.956, -14.462], [-1.803, 4.38, -14.404], [-1.288, 1.775, -14.405], [-4.376, 6.379, -12.98], [-7.945, 2.849, -12.986], [-3.852, 3.805, -12.896], [0.771, 2.343, -12.898], [0.271, 4.887, -12.784], [-3.354, 1.273, -12.756], [-6.156, 4.617, -12.201], [-1.536, 3.077, -12.131], [-2.153, 5.6, -12.143], [-6.562, 7.242, -12.155], [-0.922, 0.551, -12.143], [-5.768, 1.98, -12.155], [-4.618, 7.697, -10.537], [-4.607, 4.614, -10.445], [-7.704, 4.621, -10.442], [1.32, 4.63, -10.301], [-4.406, 1.528, -10.303], [-1.884, 1.522, -10.23], [-1.189, 4.634, -10.226], [-4.581, 6.168, -9.34], [-7.734, 3.068, -9.337], [1.49, 3.036, -9.259], [-4.569, 3.12, -9.26], [-1.54, 3.078, -9.195], [1.501, 6.146, -9.175], [-1.502, 6.17, -9.178], [-6.149, 6.15, -8.233], [-6.166, 3.085, -8.233], [-6.152, 9.224, -8.188], [-3.085, 6.168, -8.189], [0.004, 3.034, -8.129], [-3.083, 3.122, -8.129], [-0.0, 6.158, -8.07], [-6.157, 4.617, -7.118], [-6.154, 7.679, -7.108], [-3.082, 7.713, -7.108], [0.003, 1.508, -7.058], [-3.082, 4.649, -7.059], [-0.004, 4.592, -7.045], [-3.076, 1.566, -7.044], [-4.618, 7.696, -6.009], [-7.685, 4.609, -5.997], [-4.63, 4.626, -5.997], [1.551, 4.603, -5.99], [-4.63, 1.554, -5.989], [-1.534, 1.536, -5.972], [-1.546, 4.621, -5.972], [-1.539, 3.079, -4.89], [-1.542, 6.166, -4.896], [-7.69, 6.148, -4.899], [1.541, 6.148, -4.897], [-4.624, 3.088, -4.899], [-4.621, 6.162, -4.904], [-7.693, 3.073, -4.904], [0.0, 0.0, -3.81], [0.0, 3.079, -3.81], [-6.157, 3.079, -3.81], [-6.157, 6.157, -3.81], [0.0, 6.157, -3.81], [-3.079, 3.079, -3.81], [-3.079, 6.157, -3.81], [0.0, 1.539, -2.721], [0.0, 4.618, -2.721], [-6.157, 4.618, -2.721], [-6.157, 7.696, -2.721], [-3.079, 1.539, -2.721], [-3.079, 4.618, -2.721], [-3.079, 7.696, -2.721], [-4.618, 7.696, -1.633], [-7.696, 4.618, -1.633], [-4.618, 1.539, -1.633], [-4.618, 4.618, -1.633], [1.539, 4.618, -1.633], [-1.539, 1.539, -1.633], [-1.539, 4.618, -1.633], [-7.696, 3.079, -0.544], [-7.696, 6.157, -0.544], [-4.618, 3.079, -0.544], [-4.618, 6.157, -0.544], [1.539, 6.157, -0.544], [-1.539, 3.079, -0.544], [-1.539, 6.157, -0.544], [-3.079, 6.157, 0.544], [-6.157, 3.079, 0.544], [0.0, 6.157, 0.544], [-3.079, 3.079, 0.544], [-6.157, 6.157, 0.544], [0.0, 0.0, 0.544], [0.0, 3.079, 0.544], [-3.079, 7.696, 1.633], [-6.157, 4.618, 1.633], [-3.079, 1.539, 1.633], [-3.079, 4.618, 1.633], [-6.157, 7.696, 1.633], [0.0, 1.539, 1.633], [0.0, 4.618, 1.633], [-1.539, 4.618, 2.721], [-4.618, 1.539, 2.721], [1.539, 4.618, 2.721], [-1.539, 1.539, 2.721], [-4.618, 4.618, 2.721], [-4.618, 7.696, 2.721], [-7.696, 4.618, 2.721], [-1.539, 6.157, 3.81], [-4.618, 3.079, 3.81], [1.539, 6.157, 3.81], [-1.539, 3.079, 3.81], [-4.618, 6.157, 3.81], [-7.696, 3.079, 3.81], [1.539, 3.079, 3.81], [0.007, 3.085, 4.902], [0.014, 6.162, 4.896], [-6.171, 6.153, 4.896], [-0.007, -0.007, 4.902], [-3.068, 3.087, 4.896], [-3.078, 6.158, 4.898], [-6.168, 3.07, 4.896], [-3.057, 1.549, 5.976], [-6.178, 4.608, 5.977], [-3.058, 4.626, 5.997], [-3.098, 7.689, 5.997], [-0.001, 1.538, 5.982], [-6.188, 7.683, 5.993], [0.03, 4.632, 5.992], [-4.634, 4.606, 7.032], [-4.6, 1.551, 7.032], [-1.482, 4.653, 7.076], [-4.675, 7.662, 7.076], [-1.517, 1.569, 7.084], [-7.72, 4.589, 7.081], [1.538, 4.618, 7.144], [-4.616, 3.078, 8.107], [-4.664, 6.105, 8.15], [-1.494, 6.209, 8.151], [-7.747, 3.028, 8.154], [-1.487, 3.13, 8.154], [1.558, 6.203, 8.216], [-7.718, 6.112, 8.21], [-3.078, 6.155, 9.165], [-3.078, 3.29, 9.164], [-6.154, 2.864, 9.161], [-0.006, 6.497, 9.3], [-6.157, 5.822, 9.29], [-0.036, 2.95, 9.421], [-9.196, 3.215, 9.419], [-2.466, 2.193, 11.066], [-2.849, 4.826, 11.085], [-6.745, 3.967, 11.061], [-3.292, 7.485, 11.083], [-7.404, 6.464, 11.142], [1.276, 5.844, 11.136], [0.013, 1.539, 11.49], [-5.586, 8.272, 11.885], [-0.544, 4.038, 11.878], [-5.075, 5.701, 11.915], [-1.066, 6.604, 11.901], [-4.61, 3.074, 11.956], [-7.214, 5.142, 13.416], [-2.002, 1.006, 13.405], [1.55, 4.614, 13.44], [-3.066, 6.152, 13.475], [-2.55, 3.57, 13.471], [-6.662, 2.579, 13.477], [-8.958, 3.327, 14.238], [-0.255, 2.821, 14.235], [-4.337, 1.788, 14.235], [-4.877, 4.363, 14.235], [-5.369, 6.937, 14.218], [-0.764, 5.368, 14.215], [-2.3, 2.294, 15.812], [-2.808, 4.871, 15.808], [-6.913, 3.853, 15.812], [-3.326, 7.438, 15.81], [-7.428, 6.4, 15.799], [1.294, 5.901, 15.8], [-0.498, 4.091, 16.606], [-1.009, 6.665, 16.626], [-5.123, 5.641, 16.636], [-4.606, 3.073, 16.624], [-5.636, 8.214, 16.614], [0.01, 1.535, 16.634], [-2.554, 3.588, 18.173], [-3.067, 6.154, 18.177], [-7.165, 5.124, 18.188], [-6.666, 2.564, 18.177], [1.552, 4.607, 18.156], [-2.039, 1.017, 18.183], [-0.757, 5.377, 18.982], [-4.364, 1.786, 18.988], [-5.377, 6.924, 18.985], [-4.868, 4.356, 18.995], [-8.958, 3.329, 19.002], [-0.239, 2.818, 18.988]]}}, {"contact_face": "(0001)", "contact_strains_percent": [4.7, -4.7], "area_angstrom2": 75.8, "formula": "C72Ru96Si80", "electron_barrier_eV": 0.6, "hole_barrier_eV": 1.62, "interface_energy_J_per_m2": 1.77, "k_mesh": [4, 2, 1], "largest_force_eV_per_angstrom": 0.04, "relaxation_settled": true, "thickest_mixed_layer_angstrom": 0.0, "contact_atoms": 96, "contact_atoms_over_3.6_angstrom_from_the_semiconductors": 72, "structure_from_the_learned_potential": {"lattice_angstrom": [[3.079, 6.157, 0.0], [-9.236, 6.157, 0.0], [-3.329, -1.329, 38.721]], "species": ["Ru", "Ru", "Ru", "Ru", "Ru", "Ru", "Ru", "Ru", "Ru", "Ru", "Ru", "Ru", "Ru", "Ru", "Ru", "Ru", "Ru", "Ru", "Ru", "Ru", "Ru", "Ru", "Ru", "Ru", "Si", "Si", "Si", "Si", "Si", "Si", "Si", "Si", "C", "C", "C", "C", "C", "C", "C", "C", "Si", "Si", "Si", "Si", "Si", "Si", "Si", "Si", "C", "C", "C", "C", "C", "C", "C", "C", "Si", "Si", "Si", "Si", "Si", "Si", "Si", "Si", "C", "C", "C", "C", "C", "C", "C", "C", "Si", "Si", "Si", "Si", "Si", "Si", "Si", "Si", "C", "C", "C", "C", "C", "C", "C", "C", "Si", "Si", "Si", "Si", "Si", "Si", "Si", "Si", "C", "C", "C", "C", "C", "C", "C", "C", "Si", "Si", "Si", "Si", "Si", "Si", "Si", "Si", "C", "C", "C", "C", "C", "C", "C", "C", "Si", "Si", "Si", "Si", "Si", "Si", "Si", "Si", "C", "C", "C", "C", "C", "C", "C", "C", "Si", "Si", "Si", "Si", "Si", "Si", "Si", "Si", "C", "C", "C", "C", "C", "C", "C", "C", "Si", "Si", "Si", "Si", "Si", "Si", "Si", "Si", "C", "C", "C", "C", "C", "C", "C", "C", "Si", "Si", "Si", "Si", "Si", "Si", "Si", "Si", "Ru", "Ru", "Ru", "Ru", "Ru", "Ru", "Ru", "Ru", "Ru", "Ru", "Ru", "Ru", "Ru", "Ru", "Ru", "Ru", "Ru", "Ru", "Ru", "Ru", "Ru", "Ru", "Ru", "Ru", "Ru", "Ru", "Ru", "Ru", "Ru", "Ru", "Ru", "Ru", "Ru", "Ru", "Ru", "Ru", "Ru", "Ru", "Ru", "Ru", "Ru", "Ru", "Ru", "Ru", "Ru", "Ru", "Ru", "Ru", "Ru", "Ru", "Ru", "Ru", "Ru", "Ru", "Ru", "Ru", "Ru", "Ru", "Ru", "Ru", "Ru", "Ru", "Ru", "Ru", "Ru", "Ru", "Ru", "Ru", "Ru", "Ru", "Ru", "Ru"], "cartesian_positions_angstrom": [[-0.399, 2.548, -14.669], [2.429, 6.129, -14.645], [-0.208, 5.123, -14.626], [-7.077, 9.711, -14.604], [0.053, 7.683, -14.573], [-7.374, 7.153, -14.542], [-2.755, 4.094, -14.528], [-4.54, 10.754, -14.506], [-4.8, 8.187, -14.481], [-2.484, 6.646, -14.485], [-2.238, 9.217, -14.479], [-5.033, 5.631, -14.463], [1.372, 4.954, -12.596], [-1.397, 1.36, -12.597], [-1.101, 3.915, -12.544], [1.108, 2.392, -12.518], [-3.729, 2.832, -12.447], [-0.849, 6.471, -12.446], [-8.398, 5.992, -12.438], [-5.577, 9.609, -12.401], [-5.847, 7.049, -12.288], [-6.031, 4.433, -12.266], [-3.191, 7.975, -12.264], [-3.362, 5.35, -12.265], [-7.446, 7.632, -10.433], [-4.479, 10.736, -10.41], [-1.781, 4.685, -10.41], [-1.7, 7.748, -10.393], [1.636, 4.604, -10.371], [-4.587, 7.681, -10.336], [-4.663, 4.657, -10.333], [-1.602, 1.549, -10.352], [-7.66, 9.214, -9.306], [-1.581, 3.104, -9.296], [-7.675, 6.138, -9.284], [-1.564, 6.187, -9.276], [1.545, 6.156, -9.269], [-4.625, 3.096, -9.243], [-4.611, 9.235, -9.242], [-4.619, 6.166, -9.199], [0.001, 3.082, -8.225], [-0.015, 6.158, -8.193], [-9.215, 6.162, -8.191], [-6.143, 9.239, -8.168], [-3.096, 3.082, -8.163], [-3.081, 9.241, -8.148], [-3.085, 6.166, -8.142], [-6.156, 6.158, -8.146], [-0.001, 4.613, -7.114], [0.002, 1.551, -7.114], [-0.001, 7.691, -7.091], [-6.156, 10.785, -7.091], [-3.077, 4.615, -7.07], [-6.164, 7.707, -7.072], [-3.078, 7.702, -7.06], [-6.161, 4.622, -7.061], [-1.536, 1.539, -6.002], [1.537, 4.622, -6.002], [-1.534, 4.612, -5.994], [-7.702, 7.706, -5.993], [-1.536, 7.695, -5.984], [-4.622, 10.78, -5.983], [-4.621, 7.7, -5.98], [-4.618, 4.619, -5.979], [1.539, 6.159, -4.909], [-1.536, 3.075, -4.906], [-4.621, 9.24, -4.896], [-7.701, 6.165, -4.902], [-7.7, 9.243, -4.905], [-1.536, 6.152, -4.902], [-4.616, 3.077, -4.896], [-4.618, 6.159, -4.896], [-6.157, 9.236, -3.81], [0.0, 0.0, -3.81], [-3.079, 6.157, -3.81], [-3.079, 9.236, -3.81], [-6.157, 6.157, -3.81], [0.0, 3.079, -3.81], [0.0, 6.157, -3.81], [-3.079, 3.079, -3.81], [-6.157, 10.775, -2.721], [0.0, 1.539, -2.721], [-3.079, 7.696, -2.721], [-6.157, 4.618, -2.721], [-6.157, 7.696, -2.721], [0.0, 4.618, -2.721], [0.0, 7.696, -2.721], [-3.079, 4.618, -2.721], [-4.618, 7.696, -1.633], [-4.618, 10.775, -1.633], [-1.539, 4.618, -1.633], [-1.539, 7.696, -1.633], [-4.618, 4.618, -1.633], [-7.696, 7.696, -1.633], [1.539, 4.618, -1.633], [-1.539, 1.539, -1.633], [-4.618, 9.236, -0.544], [-7.696, 6.157, -0.544], [-1.539, 6.157, -0.544], [-4.618, 3.079, -0.544], [-4.618, 6.157, -0.544], [1.539, 3.079, -0.544], [1.539, 6.157, -0.544], [-1.539, 3.079, -0.544], [-3.079, 6.157, 0.544], [-3.079, 9.236, 0.544], [0.0, 3.079, 0.544], [0.0, 6.157, 0.544], [-3.079, 3.079, 0.544], [-6.157, 6.157, 0.544], [-6.157, 9.236, 0.544], [0.0, 0.0, 0.544], [-3.079, 7.696, 1.633], [-6.157, 4.618, 1.633], [0.0, 4.618, 1.633], [0.0, 7.696, 1.633], [-3.079, 4.618, 1.633], [-6.157, 7.696, 1.633], [-6.157, 10.775, 1.633], [0.0, 1.539, 1.633], [-1.539, 4.618, 2.721], [-1.539, 7.696, 2.721], [-7.696, 7.696, 2.721], [1.539, 4.618, 2.721], [-1.539, 1.539, 2.721], [-4.618, 4.618, 2.721], [-4.618, 7.696, 2.721], [-4.618, 10.775, 2.721], [-1.539, 6.157, 3.81], [-4.618, 3.079, 3.81], [1.539, 3.079, 3.81], [1.539, 6.157, 3.81], [-1.539, 3.079, 3.81], [-4.618, 6.157, 3.81], [-4.618, 9.236, 3.81], [-7.696, 6.157, 3.81], [0.002, 3.069, 4.906], [0.002, 6.144, 4.908], [-6.158, 6.173, 4.902], [-6.159, 9.243, 4.908], [-9.236, 6.157, 4.906], [-3.076, 3.059, 4.898], [-3.078, 6.152, 4.886], [-3.079, 9.244, 4.886], [-3.078, 7.7, 5.956], [-3.079, 4.604, 5.966], [-6.157, 4.629, 5.974], [-6.163, 10.782, 6.007], [0.006, 7.676, 6.01], [0.006, 4.599, 6.007], [0.0, 1.534, 6.009], [-6.164, 7.715, 6.014], [-4.613, 4.615, 7.046], [-1.566, 7.686, 7.06], [-4.587, 7.722, 7.063], [-1.556, 4.579, 7.062], [-4.606, 10.801, 7.072], [-1.526, 1.502, 7.115], [-7.711, 7.715, 7.12], [1.541, 4.607, 7.12], [-4.59, 6.165, 8.114], [-1.57, 6.125, 8.118], [-1.562, 9.234, 8.135], [-4.581, 9.27, 8.145], [-1.568, 3.043, 8.178], [-7.677, 6.176, 8.191], [1.557, 6.122, 8.249], [1.52, 3.088, 8.254], [-3.084, 6.023, 9.208], [-6.101, 6.299, 9.251], [-3.062, 9.489, 9.258], [-3.13, 2.883, 9.254], [-0.066, 6.132, 9.274], [-6.093, 9.208, 9.295], [-0.086, 3.232, 9.352], [-6.085, 12.133, 9.378], [-5.591, 7.818, 11.181], [-0.772, 4.805, 11.209], [-0.553, 7.437, 11.212], [-5.359, 10.465, 11.213], [-5.808, 5.194, 11.263], [-1.088, 2.234, 11.366], [-3.443, 3.858, 11.335], [-8.118, 6.888, 11.384], [1.674, 5.851, 11.417], [1.404, 3.263, 11.427], [-3.213, 6.366, 11.441], [-2.938, 8.823, 11.446], [-1.897, 3.638, 13.413], [-1.594, 6.188, 13.419], [-6.49, 6.666, 13.427], [-6.224, 9.225, 13.43], [-5.986, 11.794, 13.447], [-3.75, 10.284, 13.448], [0.623, 4.654, 13.461], [0.868, 7.23, 13.464], [-1.333, 8.744, 13.454], [0.376, 2.07, 13.477], [-4.04, 7.718, 13.508], [-4.272, 5.149, 13.5], [-0.683, 7.372, 15.604], [-0.947, 4.814, 15.593], [-1.212, 2.255, 15.598], [-2.988, 8.918, 15.592], [-3.237, 6.348, 15.593], [-3.492, 3.782, 15.603], [-5.304, 10.439, 15.603], [-5.584, 7.882, 15.615], [-5.842, 5.323, 15.608], [1.633, 5.841, 15.59], [1.385, 3.269, 15.59], [-8.106, 6.849, 15.594], [-1.66, 6.177, 17.74], [-1.914, 3.613, 17.739], [0.912, 7.2, 17.736], [-3.971, 7.72, 17.734], [-4.232, 5.156, 17.733], [-1.407, 8.745, 17.737], [-6.276, 9.256, 17.756], [-6.54, 6.691, 17.757], [-3.718, 10.282, 17.746], [0.655, 4.634, 17.73], [0.399, 2.069, 17.731], [-6.013, 11.819, 17.742], [-0.678, 7.376, 19.865], [-0.931, 4.806, 19.869], [-1.181, 2.238, 19.869], [-3.007, 8.919, 19.882], [-3.258, 6.356, 19.872], [-3.511, 3.79, 19.867], [-5.3, 10.451, 19.902], [-5.564, 7.888, 19.903], [-5.826, 5.325, 19.893], [1.642, 5.824, 19.871], [1.379, 3.26, 19.882], [-8.123, 6.855, 19.896], [-1.672, 6.174, 21.985], [-1.919, 3.603, 21.993], [0.937, 7.188, 21.99], [-3.977, 7.728, 22.023], [-4.242, 5.165, 21.998], [-1.426, 8.748, 21.985], [-6.27, 9.26, 22.073], [-6.538, 6.695, 22.066], [-3.712, 10.291, 22.053], [0.683, 4.624, 22.004], [0.421, 2.064, 22.032], [-6.011, 11.817, 22.063]]}, "structure_relaxed_in_r2scan": {"lattice_angstrom": [[3.079, 6.157, 0.0], [-9.236, 6.157, 0.0], [-3.331, -1.34, 38.647]], "species": ["Ru", "Ru", "Ru", "Ru", "Ru", "Ru", "Ru", "Ru", "Ru", "Ru", "Ru", "Ru", "Ru", "Ru", "Ru", "Ru", "Ru", "Ru", "Ru", "Ru", "Ru", "Ru", "Ru", "Ru", "Si", "Si", "Si", "Si", "Si", "Si", "Si", "Si", "C", "C", "C", "C", "C", "C", "C", "C", "Si", "Si", "Si", "Si", "Si", "Si", "Si", "Si", "C", "C", "C", "C", "C", "C", "C", "C", "Si", "Si", "Si", "Si", "Si", "Si", "Si", "Si", "C", "C", "C", "C", "C", "C", "C", "C", "Si", "Si", "Si", "Si", "Si", "Si", "Si", "Si", "C", "C", "C", "C", "C", "C", "C", "C", "Si", "Si", "Si", "Si", "Si", "Si", "Si", "Si", "C", "C", "C", "C", "C", "C", "C", "C", "Si", "Si", "Si", "Si", "Si", "Si", "Si", "Si", "C", "C", "C", "C", "C", "C", "C", "C", "Si", "Si", "Si", "Si", "Si", "Si", "Si", "Si", "C", "C", "C", "C", "C", "C", "C", "C", "Si", "Si", "Si", "Si", "Si", "Si", "Si", "Si", "C", "C", "C", "C", "C", "C", "C", "C", "Si", "Si", "Si", "Si", "Si", "Si", "Si", "Si", "C", "C", "C", "C", "C", "C", "C", "C", "Si", "Si", "Si", "Si", "Si", "Si", "Si", "Si", "Ru", "Ru", "Ru", "Ru", "Ru", "Ru", "Ru", "Ru", "Ru", "Ru", "Ru", "Ru", "Ru", "Ru", "Ru", "Ru", "Ru", "Ru", "Ru", "Ru", "Ru", "Ru", "Ru", "Ru", "Ru", "Ru", "Ru", "Ru", "Ru", "Ru", "Ru", "Ru", "Ru", "Ru", "Ru", "Ru", "Ru", "Ru", "Ru", "Ru", "Ru", "Ru", "Ru", "Ru", "Ru", "Ru", "Ru", "Ru", "Ru", "Ru", "Ru", "Ru", "Ru", "Ru", "Ru", "Ru", "Ru", "Ru", "Ru", "Ru", "Ru", "Ru", "Ru", "Ru", "Ru", "Ru", "Ru", "Ru", "Ru", "Ru", "Ru", "Ru"], "cartesian_positions_angstrom": [[-0.414, 2.562, -14.66], [2.401, 6.139, -14.645], [-0.225, 5.132, -14.625], [-7.093, 9.716, -14.6], [0.024, 7.69, -14.563], [-7.388, 7.159, -14.528], [-2.772, 4.087, -14.527], [-4.561, 10.754, -14.495], [-4.828, 8.199, -14.471], [-2.501, 6.645, -14.5], [-2.264, 9.224, -14.485], [-5.05, 5.638, -14.474], [1.332, 4.953, -12.595], [-1.437, 1.373, -12.592], [-1.137, 3.931, -12.546], [1.08, 2.397, -12.506], [-3.797, 2.852, -12.452], [-0.901, 6.477, -12.452], [-8.446, 6.019, -12.46], [-5.609, 9.636, -12.396], [-5.906, 7.071, -12.296], [-6.068, 4.45, -12.288], [-3.228, 7.982, -12.309], [-3.373, 5.34, -12.273], [-7.487, 7.639, -10.411], [-4.51, 10.727, -10.399], [-1.778, 4.679, -10.409], [-1.731, 7.74, -10.405], [1.663, 4.599, -10.371], [-4.602, 7.681, -10.344], [-4.674, 4.65, -10.345], [-1.557, 1.548, -10.344], [-7.655, 9.218, -9.281], [-1.581, 3.098, -9.282], [-7.685, 6.132, -9.268], [-1.569, 6.182, -9.273], [1.555, 6.154, -9.261], [-4.632, 3.09, -9.245], [-4.615, 9.224, -9.226], [-4.625, 6.162, -9.2], [0.001, 3.083, -8.211], [-0.015, 6.156, -8.194], [-9.218, 6.16, -8.172], [-6.142, 9.237, -8.15], [-3.101, 3.071, -8.162], [-3.084, 9.234, -8.143], [-3.091, 6.158, -8.14], [-6.158, 6.156, -8.142], [-0.003, 4.615, -7.108], [0.002, 1.55, -7.1], [-0.003, 7.686, -7.086], [-6.156, 10.782, -7.075], [-3.079, 4.609, -7.07], [-6.164, 7.7, -7.063], [-3.077, 7.695, -7.058], [-6.161, 4.617, -7.06], [-1.54, 1.537, -6.0], [1.535, 4.621, -5.999], [-1.536, 4.611, -5.995], [-7.703, 7.704, -5.989], [-1.535, 7.691, -5.984], [-4.622, 10.777, -5.98], [-4.621, 7.696, -5.98], [-4.618, 4.615, -5.981], [1.539, 6.157, -4.905], [-1.536, 3.074, -4.904], [-4.619, 9.236, -4.894], [-7.699, 6.162, -4.898], [-7.699, 9.242, -4.901], [-1.536, 6.151, -4.9], [-4.616, 3.075, -4.896], [-4.617, 6.156, -4.895], [-6.157, 9.236, -3.81], [0.0, 0.0, -3.81], [-3.079, 6.157, -3.81], [-3.079, 9.236, -3.81], [-6.157, 6.157, -3.81], [0.0, 3.079, -3.81], [0.0, 6.157, -3.81], [-3.079, 3.079, -3.81], [-6.157, 10.775, -2.721], [0.0, 1.539, -2.721], [-3.079, 7.696, -2.721], [-6.157, 4.618, -2.721], [-6.157, 7.696, -2.721], [0.0, 4.618, -2.721], [0.0, 7.696, -2.721], [-3.079, 4.618, -2.721], [-4.618, 7.696, -1.633], [-4.618, 10.775, -1.633], [-1.539, 4.618, -1.633], [-1.539, 7.696, -1.633], [-4.618, 4.618, -1.633], [-7.696, 7.696, -1.633], [1.539, 4.618, -1.633], [-1.539, 1.539, -1.633], [-4.618, 9.236, -0.544], [-7.696, 6.157, -0.544], [-1.539, 6.157, -0.544], [-4.618, 3.079, -0.544], [-4.618, 6.157, -0.544], [1.539, 3.079, -0.544], [1.539, 6.157, -0.544], [-1.539, 3.079, -0.544], [-3.079, 6.157, 0.544], [-3.079, 9.236, 0.544], [0.0, 3.079, 0.544], [0.0, 6.157, 0.544], [-3.079, 3.079, 0.544], [-6.157, 6.157, 0.544], [-6.157, 9.236, 0.544], [0.0, 0.0, 0.544], [-3.079, 7.696, 1.633], [-6.157, 4.618, 1.633], [0.0, 4.618, 1.633], [0.0, 7.696, 1.633], [-3.079, 4.618, 1.633], [-6.157, 7.696, 1.633], [-6.157, 10.775, 1.633], [0.0, 1.539, 1.633], [-1.539, 4.618, 2.721], [-1.539, 7.696, 2.721], [-7.696, 7.696, 2.721], [1.539, 4.618, 2.721], [-1.539, 1.539, 2.721], [-4.618, 4.618, 2.721], [-4.618, 7.696, 2.721], [-4.618, 10.775, 2.721], [-1.539, 6.157, 3.81], [-4.618, 3.079, 3.81], [1.539, 3.079, 3.81], [1.539, 6.157, 3.81], [-1.539, 3.079, 3.81], [-4.618, 6.157, 3.81], [-4.618, 9.236, 3.81], [-7.696, 6.157, 3.81], [0.002, 3.073, 4.906], [0.002, 6.147, 4.907], [-6.159, 6.172, 4.901], [-6.16, 9.242, 4.908], [-9.237, 6.158, 4.907], [-3.076, 3.064, 4.896], [-3.078, 6.154, 4.883], [-3.079, 9.243, 4.884], [-3.078, 7.699, 5.948], [-3.079, 4.609, 5.956], [-6.157, 4.628, 5.967], [-6.165, 10.782, 6.004], [0.008, 7.681, 6.003], [0.005, 4.604, 6.005], [-0.0, 1.536, 6.005], [-6.168, 7.714, 6.011], [-4.611, 4.62, 7.034], [-1.564, 7.694, 7.046], [-4.589, 7.716, 7.049], [-1.56, 4.593, 7.053], [-4.606, 10.797, 7.061], [-1.528, 1.512, 7.109], [-7.714, 7.714, 7.12], [1.539, 4.611, 7.119], [-4.591, 6.166, 8.105], [-1.566, 6.138, 8.109], [-1.556, 9.241, 8.116], [-4.584, 9.262, 8.125], [-1.578, 3.056, 8.168], [-7.674, 6.171, 8.181], [1.548, 6.13, 8.241], [1.52, 3.092, 8.256], [-3.08, 6.062, 9.206], [-6.094, 6.278, 9.262], [-3.06, 9.444, 9.24], [-3.138, 2.915, 9.266], [-0.076, 6.138, 9.29], [-6.082, 9.198, 9.295], [-0.098, 3.234, 9.348], [-6.094, 12.143, 9.352], [-5.613, 7.814, 11.237], [-0.781, 4.808, 11.262], [-0.574, 7.425, 11.266], [-5.377, 10.459, 11.239], [-5.856, 5.212, 11.324], [-1.11, 2.247, 11.37], [-3.449, 3.834, 11.369], [-8.123, 6.855, 11.376], [1.672, 5.844, 11.414], [1.384, 3.254, 11.401], [-3.22, 6.352, 11.438], [-2.989, 8.843, 11.437], [-1.901, 3.625, 13.431], [-1.632, 6.182, 13.436], [-6.526, 6.664, 13.442], [-6.27, 9.235, 13.451], [-6.0, 11.806, 13.448], [-3.759, 10.26, 13.454], [0.663, 4.63, 13.448], [0.894, 7.211, 13.459], [-1.383, 8.74, 13.453], [0.398, 2.062, 13.447], [-4.008, 7.7, 13.498], [-4.25, 5.145, 13.488], [-0.695, 7.372, 15.568], [-0.95, 4.807, 15.565], [-1.214, 2.244, 15.57], [-3.004, 8.908, 15.574], [-3.248, 6.339, 15.574], [-3.504, 3.775, 15.568], [-5.327, 10.434, 15.576], [-5.597, 7.873, 15.58], [-5.852, 5.31, 15.569], [1.624, 5.831, 15.572], [1.374, 3.257, 15.574], [-8.126, 6.842, 15.574], [-1.677, 6.166, 17.705], [-1.933, 3.601, 17.701], [0.895, 7.191, 17.705], [-3.995, 7.707, 17.694], [-4.252, 5.143, 17.698], [-1.423, 8.733, 17.702], [-6.3, 9.244, 17.731], [-6.559, 6.681, 17.714], [-3.737, 10.27, 17.709], [0.636, 4.628, 17.696], [0.378, 2.061, 17.7], [-6.037, 11.809, 17.712], [-0.69, 7.37, 19.836], [-0.937, 4.801, 19.836], [-1.188, 2.235, 19.844], [-3.018, 8.91, 19.85], [-3.272, 6.347, 19.844], [-3.521, 3.778, 19.839], [-5.307, 10.446, 19.862], [-5.572, 7.883, 19.86], [-5.833, 5.318, 19.846], [1.63, 5.821, 19.856], [1.367, 3.255, 19.863], [-8.131, 6.847, 19.869], [-1.693, 6.168, 21.949], [-1.932, 3.596, 21.954], [0.914, 7.182, 21.955], [-3.997, 7.72, 21.984], [-4.263, 5.157, 21.967], [-1.447, 8.741, 21.952], [-6.287, 9.254, 22.029], [-6.56, 6.685, 22.007], [-3.734, 10.282, 22.007], [0.663, 4.618, 21.976], [0.41, 2.058, 21.995], [-6.022, 11.813, 22.016]]}}], "notes_on_the_results": {"notes": ["the search could add or remove atoms at the chemical potentials given, as if from a reservoir, and the interface energy includes what that gained; had the two crystals been their only source, with pure elements left over, the same cells would give 2.36 J/m², or less if those elements reacted in turn"]}, "run_times": ["structure search with the learned potential PET-MAD, 4 runs (174 to 248 atoms): 772 to 1,008 s each on 16 vCPUs (AMD EPYC, Intel Xeon).", "r²SCAN relaxation in our DFT code, 3 runs (175 to 248 atoms): 232 to 579 s each on 16 vCPUs (AMD EPYC, Intel Xeon).", "r²SCAN single point in our DFT code (175 atoms): 923 s on 16 vCPUs (AMD EPYC).", "r²SCAN single point in our DFT code, 2 runs (205 to 248 atoms): 187 to 224 s each on 16 vCPUs (AMD EPYC)."]}